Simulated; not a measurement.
{"formula": "LaRuRhP2", "space_group": "I-4m2", "property": "orbital make-up of the electronic states", "method": {"name": "r²SCAN, with Löwdin's projections of the states", "program": "our DFT code", "known_error": "In our tests on 61 crystals, our DFT code and VASP agreed within 0.05 eV on a centre and 1 point on a share nine times in ten, but another choice of orbitals often changes a share by 10 to 60% of itself, and typically moves a centre by 0.1 eV, or by 0.3 for an early metal's d and 0.7 for a metal's p."}, "notes": ["Our DFT code projects the states on free atoms' orbitals, made orthogonal by Löwdin's method, and our own script averages over energy, so counts and shares are approximate.", "A shell's centre is the mean energy of the middle 80% of its filled states, over all its element's atoms, and its marks are the means around their 10% and 90% points. Its count includes its share of the bonds, so a formally empty shell has one too.", "Energies are from the Fermi level, and states are counted down to −12 eV, or −17 for La 5d and P 3p. A shell may have gaps between its marks, so its centre is a mean and needn't be a level. Weight in a distant band can pull a mark far out, and the centre too.", "Densities of states are of both spins, and are converged to about 5%, except beside narrow peaks and in dips. Those at the Fermi level are averaged over about 0.1 eV, so beside a steep edge they take in its tail.", "The rest of the states lies in shells that aren't named, such as most elements' outer s, or in no orbital, as between the atoms. Most metals' empty p shells aren't projected on, so their neighbours' counts and shares take in part of that weight.", "The d shell of La is wide enough to take in part of the neighbours' states, so its weight in the filled states and at the Fermi level can be too high.", "The f shell of La is empty in the free atom, so its count is mixed in from other states, and its weight in the filled states and at the Fermi level depends much on the projection."], "structure": {"cell": {"a": 3.947, "c": 11.49}, "sites": [["La", "2a", 0, 0, 0], ["Ru", "2c", 0, 0.5, 0.25], ["Rh", "2d", 0, 0.5, 0.75], ["P", "4e", 0, 0, 0.3576]], "relaxed_in": "r²SCAN", "starting_structure": "a calculated one from the Alexandria database"}, "values": {"filled_shells": {"La 5d": {"electrons_per_atom": 2.1, "centre_eV": -2.94, "lower_mark_eV": null, "upper_mark_eV": -0.3}, "La 4f": {"electrons_per_atom": 0.2, "centre_eV": -1.9, "lower_mark_eV": -5.5, "upper_mark_eV": -0.2}, "Ru 4d": {"electrons_per_atom": 7.4, "centre_eV": -3.3, "lower_mark_eV": -6.1, "upper_mark_eV": -1.2}, "Rh 4d": {"electrons_per_atom": 8.2, "centre_eV": -3.82, "lower_mark_eV": -6.2, "upper_mark_eV": -1.6}, "P 3p": {"electrons_per_atom": 3.4, "centre_eV": -4.77, "lower_mark_eV": -6.5, "upper_mark_eV": -1.6}}, "states_at_the_fermi_level_per_eV_per_atom": 0.35, "mean_states_per_eV_per_atom_in_ranges_from_the_fermi_level": {"−1.5 to 0 eV": 0.44, "−0.3 to 0 eV": 0.39, "0 to 0.3 eV": 0.41, "0 to 1.5 eV": 0.71}, "shares_at_the_fermi_level_percent": {"La 5d": 31, "P 3p": 20, "Ru 4d": 19, "Rh 4d": 12, "La 4f": 6, "the rest": 12}, "states_at_the_fermi_level_per_eV_per_atom_of_its_element": {"La 5d": 0.53, "La 4f": 0.11, "Ru 4d": 0.33, "Rh 4d": 0.21, "P 3p": 0.17}}, "ground_state": {"method": "r²SCAN", "program": "our DFT code", "energy_above_hull_meV_per_atom": 5, "magnetic_order": "none"}, "notes_on_the_results": {"notes": ["Part of La 5d lies far down, among the s bands, which pull its lower mark down to −8.7 eV, so that isn't given as a value.", "Within 1.5 eV of the Fermi level the density of states, per eV and atom and averaged over about 0.1 eV, is highest (1.31) at +1.00 eV. It stays above half of that from +0.68 to +1.33 eV. Within 1.5 eV of the Fermi level it is lowest (0.33) at −0.85 eV."]}, "run_times": {"this_property": ["Our DFT code, r²SCAN single point with density of states (5 atoms, 10×10×10 k-mesh, 18×18×18 k-mesh for the density of states): 16 s on 16 vCPUs (AMD EPYC)."]}}